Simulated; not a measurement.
{"material": "amorphous Zr₂₉Pb₂₃Bi₁₇Te₃₁ oxide", "family": "optical oxide films and glasses", "design": {"base": "Pb", "second": "Te", "second_percent": 31, "third": "Zr", "third_percent": 29, "fourth": "Bi", "fourth_percent": 17}, "nominal_atomic_percent": {"Bi": 6.33, "O": 62.76, "Pb": 8.57, "Te": 11.55, "Zr": 10.8}, "method": "One cell of this glass, which learned potentials quenched from the melt and DFT then relaxed. One cell's values scatter about the glass's. Springs kept the hot anions from pairing. So fast a quench leaves more disorder than a real glass has, and the composition may really crystallise or unmix. VASP then calculated the cells in r²SCAN+rVV10 at one k-point, without spin. A cell counts as relaxed if no force is over 0.15 eV/Å. A learned potential proposes how the ions follow a strain or a field, and directions in which it slides are pinned. That can leave one cell's modulus a fifth too high. The moduli are Voigt's averages, an upper bound. Neighbours are counted within 1.32 times the cation's usual distance to its three nearest anions, and their means are over the cations. The mean bond length averages each kind of bond's median. The formation energy is from the elements' crystals and molecules, whose runs had their own cutoff and k-meshes, with no correction. The electrons' responses are plain r²SCAN's. The spectrum is of independent electrons on a finer mesh, with the empty bands raised by HSE06's shift. Tauc's line is fitted where α is 30,000 to 200,000 per cm, and no gap is given where it ends well below the cells' lowest transitions. The index is at 633 nm, from ε∞ in a finite field, with that spectrum's dispersion.", "check_against_measurements": {"summary": "Against measurements on dense films and bulk glasses of oxides and oxynitrides, this method's mean error, and its root-mean-square error in a change, were: density 1% low and 5% (45 cases); Young's modulus 18% low and 21% (29 cases); index 1% high and 3% (34 cases); dielectric constant κ 3% low and 37% (76 cases); Tauc gap 13% low and 23% (31 cases, and 1 with no value). Over amorphous materials of all sorts, they were 1% high and 2% for 50 bond lengths, and 1% high and 13% for 53 coordination numbers. No formation energy or thermal conductivity was compared.", "properties": {"density": {"bar": "met", "least_change_taken_as_resolved": "12%"}, "Young's modulus": {"bar": "missed, with an error in a change of 21% (23% among films), against a bar of 11% and 64% for predicting no change", "least_change_taken_as_resolved": "26%"}, "refractive index": {"bar": "missed, with an error in a change of 4.1% among films, against a bar of 3.5% and 19% for predicting no change", "least_change_taken_as_resolved": "7%"}, "dielectric constant κ": {"bar": "missed, with an error in a change of 37% (45% among films), against a bar of 15% and 90% for predicting no change", "least_change_taken_as_resolved": "57%"}, "Tauc gap": {"bar": "missed, with an error in a change of 23%, against a bar of 9% and 39% for predicting no change", "least_change_taken_as_resolved": "26%"}, "mean bond length": {"bar": "missed, with an error in a change of 2.7% among films, against a bar of 2% and 22% for predicting no change", "least_change_taken_as_resolved": "4%"}, "mean coordination number": {"bar": "missed, with an error in a change of 13% (15% among films), against a bar of 10% and 69% for predicting no change", "least_change_taken_as_resolved": "17%"}}}, "atoms_in_the_cell": {"Bi": 6, "O": 64, "Pb": 9, "Te": 12, "Zr": 11}, "density_g_per_cm3": 6.354, "youngs_modulus_gpa": 43.149, "mean_coordination": 5.079, "mean_bond_length_angstrom": 2.217, "formation_energy_ev_per_atom": -2.003, "bulk_modulus_gpa": 34.639, "shear_modulus_gpa": 16.694, "failures": [], "structure_from_the_learned_potential": {"cubic_cell_side_angstrom": 12.138, "positions_angstrom": {"Bi": [[1.194, 4.329, 4.599], [8.293, 7.184, 12.09], [6.603, 3.412, 12.086], [0.159, 1.245, 9.322], [5.222, 11.019, 3.663], [2.176, 8.259, 4.156]], "O": [[10.663, 10.685, 1.691], [9.94, 6.68, 2.431], [1.229, 10.684, 7.261], [6.691, 3.681, 4.61], [8.668, 3.91, 8.435], [9.624, 0.794, 4.997], [5.948, 6.858, 11.222], [3.896, 3.726, 4.645], [11.418, 1.077, 7.439], [3.598, 8.898, 2.262], [6.793, 11.226, 2.271], [1.524, 1.976, 5.798], [2.494, 1.229, 8.445], [9.375, 8.885, 4.204], [5.623, 3.908, 7.385], [3.807, 10.781, 8.511], [12.065, 2.756, 3.912], [9.958, 6.509, 5.699], [4.065, 6.451, 8.127], [0.24, 3.348, 9.359], [3.435, 0.201, 5.837], [10.159, 8.523, 11.838], [4.393, 1.952, 11.438], [7.574, 8.67, 10.204], [8.274, 11.25, 11.636], [7.492, 1.723, 6.623], [8.757, 5.905, 10.527], [7.656, 5.491, 6.424], [10.452, 2.076, 10.236], [8.124, 10.226, 6.745], [0.537, 7.185, 0.475], [8.638, 3.247, 11.469], [0.839, 10.232, 0.467], [2.596, 0.056, 11.204], [7.866, 5.227, 1.236], [10.892, 11.822, 11.208], [7.964, 1.099, 9.552], [11.232, 5.138, 11.369], [6.84, 11.944, 4.923], [5.316, 10.194, 6.093], [12.04, 8.929, 5.6], [6.044, 9.317, 0.323], [5.248, 1.43, 8.624], [2.579, 10.277, 4.545], [5.36, 11.228, 10.757], [2.426, 3.823, 7.542], [2.269, 4.266, 2.482], [4.296, 2.208, 2.196], [0.09, 8.614, 2.976], [9.992, 1.155, 1.113], [0.103, 6.02, 3.839], [1.364, 6.374, 6.775], [9.428, 3.239, 5.462], [7.053, 1.339, 0.182], [4.122, 6.672, 3.693], [7.267, 6.596, 3.579], [3.094, 8.394, 6.33], [1.653, 5.929, 9.373], [11.616, 3.942, 6.412], [10.803, 5.415, 8.481], [6.322, 3.817, 10.01], [12.064, 11.885, 4.995], [4.177, 11.825, 1.19], [5.925, 8.944, 3.731]], "Pb": [[2.983, 10.018, 0.018], [9.496, 10.057, 10.209], [11.878, 7.008, 10.422], [9.012, 11.021, 3.396], [1.932, 0.341, 4.054], [12.118, 5.215, 1.433], [7.019, 5.847, 9.103], [3.73, 4.51, 9.306], [7.697, 8.082, 5.488]], "Te": [[11.714, 10.636, 6.411], [3.224, 1.258, 0.591], [3.145, 2.046, 6.831], [2.442, 7.407, 7.949], [8.061, 1.987, 4.85], [6.687, 11.374, 6.782], [8.58, 5.419, 2.968], [11.485, 0.027, 0.843], [5.904, 4.919, 5.821], [4.119, 4.026, 2.823], [5.738, 8.694, 10.699], [5.118, 7.714, 2.499]], "Zr": [[8.984, 1.154, 11.315], [10.068, 4.091, 10.13], [11.291, 1.926, 5.59], [10.959, 7.608, 4.326], [9.662, 4.843, 6.8], [11.732, 8.856, 1.094], [3.25, 10.462, 6.646], [6.998, 2.435, 8.534], [0.611, 4.722, 7.998], [4.08, 0.237, 9.667], [6.469, 11.526, 0.295]]}}, "structure_relaxed_by_dft": {"cubic_cell_side_angstrom": 12.04, "positions_angstrom": {"Bi": [[1.16, 4.121, 4.452], [8.071, 7.355, 11.944], [6.353, 3.444, 12.003], [0.223, 1.345, 9.47], [5.109, 10.924, 3.592], [2.261, 7.908, 4.327]], "O": [[10.646, 10.909, 1.97], [9.595, 6.002, 2.663], [1.227, 10.134, 7.077], [6.498, 3.458, 4.659], [8.575, 3.987, 8.47], [9.542, 0.694, 5.122], [6.048, 7.033, 11.066], [3.776, 3.549, 4.677], [11.32, 1.256, 7.593], [3.375, 8.476, 2.084], [6.838, 11.124, 2.323], [1.542, 1.859, 5.759], [2.557, 1.123, 8.352], [9.059, 8.505, 3.959], [5.621, 3.798, 7.391], [3.909, 10.573, 8.41], [11.945, 2.479, 3.876], [9.958, 6.456, 5.775], [4.122, 6.221, 8.218], [0.86, 3.349, 9.454], [3.396, 0.057, 5.759], [10.139, 8.878, 11.391], [4.358, 1.843, 11.405], [7.461, 8.919, 9.951], [8.341, 11.337, 11.68], [7.524, 1.668, 6.655], [8.604, 6.103, 10.352], [7.595, 5.342, 6.294], [10.529, 2.438, 10.382], [8.15, 10.139, 6.357], [0.812, 8.068, 11.818], [8.472, 3.429, 11.516], [1.069, 10.586, 1.026], [2.64, 11.982, 11.048], [7.385, 5.475, 1.037], [10.961, 0.041, 11.531], [8.098, 1.186, 9.593], [11.068, 5.609, 11.353], [6.68, 12.003, 4.92], [5.365, 10.061, 5.945], [11.89, 8.82, 4.997], [6.075, 9.299, 0.304], [5.327, 1.373, 8.64], [2.756, 9.983, 4.451], [5.556, 11.062, 10.563], [2.53, 3.755, 7.353], [2.296, 4.002, 2.404], [4.249, 1.928, 2.343], [11.447, 7.951, 2.176], [9.777, 1.475, 1.406], [0.157, 5.89, 3.7], [1.436, 6.322, 6.793], [9.379, 3.186, 5.433], [7.013, 1.428, 0.265], [4.042, 6.553, 3.738], [6.887, 6.21, 3.606], [3.285, 8.127, 6.286], [1.669, 5.94, 9.328], [11.575, 3.873, 6.383], [10.809, 5.255, 8.493], [6.191, 3.858, 9.936], [11.98, 11.691, 5.096], [4.313, 11.605, 1.132], [5.754, 8.799, 3.532]], "Pb": [[2.706, 9.552, 0.044], [9.239, 10.368, 9.918], [11.593, 7.339, 10.004], [8.864, 10.775, 3.583], [1.885, 0.217, 3.988], [0.438, 6.035, 1.159], [6.782, 5.937, 8.97], [3.589, 4.206, 9.376], [7.464, 7.875, 5.359]], "Te": [[11.617, 10.227, 6.226], [3.189, 0.996, 0.575], [3.177, 1.96, 6.73], [2.56, 7.244, 8.026], [8.029, 1.898, 4.85], [6.705, 11.235, 6.681], [8.039, 5.01, 2.748], [11.364, 0.496, 1.291], [5.815, 4.784, 5.818], [4.106, 3.74, 2.86], [5.646, 8.939, 10.526], [4.981, 7.488, 2.402]], "Zr": [[8.999, 1.372, 11.401], [9.851, 4.388, 10.239], [11.214, 1.813, 5.676], [10.672, 7.242, 4.05], [9.604, 4.766, 6.781], [11.529, 9.323, 0.798], [3.294, 10.23, 6.554], [7.031, 2.45, 8.517], [0.692, 4.622, 7.951], [4.096, 0.156, 9.552], [6.489, 11.498, 0.388]]}}, "run_times": ["melt and quench on the learned potential PET-MAD-S 1.6 (with VASP's single points, to correct its pressure), 6 runs (97 to 102 atoms): 8,649 to 9,190 s each on 4 vCPUs (AMD EPYC).", "r²SCAN+rVV10 relaxation in VASP, 6 runs (97 to 102 atoms): 456 to 3,992 s each on 16 vCPUs (AMD EPYC, Intel Xeon).", "r²SCAN response to a field in VASP, with no result: 5,646 s on 16 vCPUs (Intel Xeon).", "r²SCAN+rVV10 elastic constants in VASP, 6 runs (97 to 102 atoms): 832 to 1,644 s each on 16 vCPUs (AMD EPYC, Intel Xeon).", "HSE06 levels in VASP, 4 runs (97 to 102 atoms): 266 to 480 s each on 16 vCPUs (Intel Xeon).", "r²SCAN optical spectrum in VASP, 4 runs (97 to 102 atoms): 620 to 1,154 s each on 16 vCPUs (AMD EPYC, Intel Xeon).", "r²SCAN response to a field in VASP, 3 runs (97 to 102 atoms): 1,759 to 3,427 s each on 16 vCPUs (AMD EPYC).", "r²SCAN response to a field in VASP (again, by damped steps, as the Born charges had missed their sum rule), 2 runs (97 to 99 atoms): 2,782 to 2,822 s each on 16 vCPUs (AMD EPYC, Intel Xeon).", "r²SCAN+rVV10 force constants in VASP, 3 runs (97 to 102 atoms): 536 to 613 s each on 16 vCPUs (AMD EPYC, Intel Xeon)."]}